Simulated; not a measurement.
{"film": "amorphous In–Ga–Zn oxide (In:Ga:Zn = 10:1:1)", "defect": "an oxygen vacancy", "method": "Plane-wave PAW DFT in VASP 6.6.1, with the potentials In_d, Ga_d_GW, Zn, O and H, at 450 eV, in a periodic amorphous cell of about 72 metal atoms, made self-consistent at the one k-point (¼, ¼, ¼). Each run begins with a rough one in PBEsol, which in a charged cell gives a BRMIX warning, as it starts from neutral atoms. Every run is a single point at a structure that r²SCAN relaxed in our DFT code, in a cell that a learned potential had quenched. A defect's structure is a minimum from a search about one site. It needn't be the lowest there, nor its charge the stable one. The cell has one defect for about 100 O, and a uniform background cancels any charge. Its O are matched to the perfect film's by the least movement, which also names any vacant site, and a distance from the defect is from the nearest of that site and its H. r²SCAN and LAK are meta-GGAs, and HSE06 is a screened hybrid. A shift is a core electron's binding energy, as XPS sees it, less its element's mean in the perfect cell. An initial-state shift has no hole, and is that of the depth of r²SCAN's 1s level, for the metals too. A shift with the hole comes from the cost in total energy of taking an electron from one atom's O 1s, In 3d, Ga 2p or Zn 2p shell and out of the cell, while the valence electrons relax, without spin, and the atoms and the other core electrons are held. That cost less the 1s level's depth is set against its mean over eight O, or two atoms of that metal, drawn at random from the perfect cell, and the difference is added to the initial-state shift. A defect's cell is aligned with the perfect one on the levels of the half of the atoms that lie furthest from the defect. The atoms described are any hydroxyl's O, the nearest metal to any H on metal and, where electrons are trapped, the nearby metal or pair of metals whose spheres gain most s electrons in r²SCAN. Beside an H, those must also match the metals that hold the electrons in our DFT code. If that leaves no O or no metal, the most changed one is added, which is that within 4 Å whose 1s level the defect moves most, up or down. In, Ga and Zn count as bonded to O within 2.65, 2.35 and 2.5 Å, and to H within 2.45, 2.2 and 2.25, and H to O within 1.3.", "film's_making": "The film is modelled by 7 cubic, periodic and stoichiometric cells of 177 atoms, with no surface and no hydrogen of their own. A learned potential cooled each from a melt, at 30 K/ps from 1,900 to 700 K, at no pressure. Most compositions were cooled more slowly, but those like this one then tend to crystallise. 1 more of this film's cells was dropped for beginning to crystallise. r²SCAN relaxed the cells to zero pressure, though a cube keeps a shear stress of about 1 GPa, and aged them: it put a vacancy (neutral, and +2) or a proton at each O, or a hydride beside each metal atom, relaxed, undid that and relaxed again, and kept any form that was over 0.04 eV lower with no O–O or metal–metal bond. A wider search can still find lower ones. A sputtered or ALD film isn't made so, and its structure may differ.", "known_errors": "An initial-state shift can have the wrong sign beside a defect: in our first 450 or so defects, r²SCAN's hole added 0.4 to 1.0 eV at a hydroxyl, and took 0.3 to 1.0 eV from a metal with trapped electrons, 0.2 ± 0.1 from a hydride's metal and 0.1 ± 0.2 from an O beside a vacancy. Beside a charged defect that was alone, with no free carriers, the shifts would be roughly 0.2 eV higher for each positive charge and lower for each negative one, which can be 100% of them, and that isn't added. The few drawn atoms leave the zero of the shifts with a hole unsure by about 0.04 eV, or 8% of a shift of 0.5 eV. In five defects' cells, a cutoff of 600 eV or four k-points moved r²SCAN's shifts by at most 0.01 eV, or 2% of their mean size. Between gases, such shifts were within about 5% of those of PySCF with all electrons, though each metal had only two or three gases. No larger cell was tried, and no second code has repeated a film.", "lab_check": "Against hydroxyls' measured O 1s shifts in eight crystalline hydroxides and oxyhydroxides, r²SCAN's were 14% (0.16 eV) off on average, mostly too small, which passes our bar of 25%. LAK's and HSE06's were 12% off. In amorphous InGaZnO₄, ZnGa₂O₄ and ZnAl₂O₄, seven separations of O 1s from a metal's line, less the same in that metal's own oxide, were 92% (0.23 eV) off in r²SCAN, which misses that bar, though the sources themselves scatter by 0.1 to 0.3 eV. The shifts of metal–metal bonds in GaSe and InSe had the right sign and were 33% too small, but are too few for a test. No shift at a vacancy or a hydride was checked.", "series": "XPS shifts: oxygen vacancies in amorphous In–Ga–Zn oxide (In:Ga:Zn = 10:1:1)", "cell": {"name": "cell 1, site 130", "atoms_with_no_defect": "In60 Ga6 Zn6 O105", "side_Å": 13.34, "film's_density_g/cm³": 6.57}, "charge": "0", "metals_about_the_vacant_site_in_the_perfect_film": "In3", "atoms_within_4_Å_of_the_defect_or_described_below,_by_their_numbers_in_this_cell,_xyz_in_Å": "the vacant site: 0.00 0.00 0.00; In 50: 1.91 -0.23 -0.37; In 3: -0.66 -1.90 0.57; In 48: -0.32 2.31 -0.10; O 165: 1.57 1.97 -0.92; O 153: -2.39 -1.24 -0.47; O 118: -0.15 -0.96 -2.70; In 14: -1.94 -0.07 -2.22; O 123: -2.27 2.02 0.47; O 167: 2.37 -1.41 1.45; O 93: -0.67 -1.66 2.64; O 84: -1.33 2.01 -2.11; Zn 69: 0.64 -2.54 -1.87; Zn 67: 1.19 -0.99 2.97; O 101: 0.54 2.99 1.86; O 107: 0.66 -3.50 -0.18; O 82: 2.54 -2.00 -1.53; O 133: 3.06 1.34 1.54; O 116: 0.58 0.94 3.75", "about_this_form": ["In r²SCAN this form's highest filled level lies over the conduction edge or within 0.3 eV of it, so in a larger cell the band may take its electrons."], "atoms": [{"line": "O 1s of atom 165", "is": "the most changed O within 4 Å", "neighbours_(and_how_many_O_each_metal_has)": "Ga at 1.90 Å (4 O), In at 2.09 Å (5 O), In at 2.29 Å (6 O), In at 2.29 Å (4 O)", "from_the_defect_Å": 2.69, "in_the_perfect_film": "Ga at 1.88 Å (4 O), In at 2.14 Å (6 O), In at 2.22 Å (5 O), In at 2.24 Å (6 O)", "moved_from_there_Å": 0.09, "initial-state_shift_in_r²SCAN_eV": 0.76, "of_which_the_change_from_the_perfect_film_eV": 0.29, "shift_with_the_hole_eV": {"r²SCAN": 0.55, "LAK": 0.51, "HSE06": 0.52}}, {"line": "In 3d of atom 50", "is": "a metal with a share of the trapped electrons", "neighbours": "O at 2.21, 2.22, 2.22 and 2.29 Å; nearest metal Zn at 3.04 Å", "from_the_defect_Å": 1.96, "in_the_perfect_film": "O at 2.09, 2.16, 2.16, 2.21 and 2.22 Å; nearest metal In at 3.07 Å", "moved_from_there_Å": 0.17, "s_electrons_gained_in_r²SCAN": 0.1, "initial-state_shift_in_r²SCAN_eV": 0.7, "of_which_the_change_from_the_perfect_film_eV": 0.32, "shift_with_the_hole_eV": {"r²SCAN": -0.06, "LAK": -0.05, "HSE06": -0.17}}, {"line": "In 3d of atom 3", "is": "a metal with a share of the trapped electrons", "neighbours": "O at 2.08, 2.13, 2.20 and 2.24 Å; nearest metal Zn at 2.85 Å", "from_the_defect_Å": 2.09, "in_the_perfect_film": "O at 2.07, 2.11, 2.15, 2.17 and 2.24 Å; nearest metal Zn at 2.96 Å", "moved_from_there_Å": 0.14, "s_electrons_gained_in_r²SCAN": 0.07, "initial-state_shift_in_r²SCAN_eV": 0.47, "of_which_the_change_from_the_perfect_film_eV": 0.33, "shift_with_the_hole_eV": {"r²SCAN": -0.16, "LAK": -0.19, "HSE06": -0.23}}], "other_atoms_within_4_Å": {"columns": "the atom (and its neighbours), its distance from the defect in Å, its initial-state shift in r²SCAN, and the change in that from the perfect film, in eV", "rows": ["In 48 (5 O, was 6 O) 2.33 0.31 0.49", "O 153 (In4) 2.74 0.20 0.02", "O 118 (In2Zn) 2.87 -0.16 0.16", "In 14 (5 O) 2.95 0.23 0.06", "O 123 (In2Ga, was In2GaZn) 3.08 -0.04 0.19", "O 167 (In3Zn) 3.12 -0.02 -0.03", "O 93 (In3Zn) 3.19 0.31 0.05", "O 84 (In2Ga) 3.21 0.45 0.20", "Zn 69 (4 O) 3.22 -0.05 0.12", "Zn 67 (4 O) 3.35 0.27 0.01", "O 101 (In4) 3.56 0.40 0.13", "O 107 (In3Zn) 3.56 0.20 -0.11", "O 82 (In3Zn) 3.58 0.24 -0.13", "O 133 (In3) 3.68 -0.13 -0.01", "O 116 (In3Zn) 3.91 0.11 0.00"]}, "initial-state_shifts_in_r²SCAN_of_the_cell's_104_O": {"mean_change_from_the_perfect_film_of_the_12_within_4_Å_eV": 0.06, "greatest_eV": {"here": 0.81, "at_the_same_sites_in_the_perfect_film": 0.82}, "number_over_+0.8_eV": {"here": 1, "at_the_same_sites_in_the_perfect_film": 1}}, "mean_seconds_for_one_hole_on_16_vCPUs,_with_the_last_two_starting_from_r²SCAN's_orbitals": {"the start in PBEsol": 279, "r²SCAN": 417, "LAK": 531, "HSE06": 3330}, "run_times": ["r²SCAN ground state, with core levels and field gradients, in VASP, 2 runs (176 to 177 atoms): 693 to 864 s each on 16 vCPUs (AMD EPYC).", "single points with a core hole in r²SCAN, then LAK, then HSE06, in VASP, 3 runs (176 atoms): 4,085 to 4,898 s each on 16 vCPUs (AMD EPYC).", "LAK ground state, with core levels and field gradients, in VASP (176 atoms): 811 s on 16 vCPUs (Intel Xeon).", "HSE06 ground state, with core levels and field gradients, in VASP (176 atoms): 3,774 s on 16 vCPUs (AMD EPYC)."]}